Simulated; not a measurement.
{"formula": "Ta2PdTe5", "space_group": "Cmcm", "property": "relaxed structure and formation energy", "method": {"name": "r²SCAN+rVV10", "program": "dft", "known_error": "On layered crystals in our tests, it missed measured formation enthalpies by 0.08 eV per atom and volumes by 1.9% on average. Its competing phases and elements may have used any of our builds. Put on one zero, their energies agreed within 0.13 meV per atom in nine of ten, but about one magnetic run in fifty ended in another state."}, "notes": ["A learned potential took the relaxation's first steps, and DFT finished it. No distortion of lower symmetry was looked for, except any that an order of spins or orbitals brings, so the crystal may be unstable against one.", "The values with spin–orbit coupling rest on a further run, with no atom moved. All the others leave it out.", "The hull is built from a list of measured and predicted phases of these elements, in the same method. Most of those were relaxed by a learned potential and then loosely by DFT, which in a few left the potential's cell as it was.", "In our tests the cohesive energies of 22 transition metals missed by 0.4 eV per atom on average, and a compound carries its elements' errors in proportion.", "A label such as Te1 counts that element's sites, in the structure's order.", "The formation energy is relative to fcc Pd (ferromagnetic in r²SCAN+rVV10, unlike the real metal; the moments lower that metal by about 10 meV per Pd atom), bcc Ta and trigonal Te.", "Our list of phases has no other structure of this formula, so none was compared."], "caution": "Some of these results are doubtful; see the notes after them.", "values": {"formation_energy_eV_per_atom": -0.425, "energy_above_hull_meV_per_atom": 5, "cohesive_energy_eV_per_atom": 4.63, "band_gap_eV": 0.0, "states_at_fermi_level_per_eV_per_atom": 0.13, "unenhanced_sommerfeld_coefficient_mJ_per_K2_per_mol_of_atoms": 0.31, "density_g_per_cm3": 8.31, "volume_Å3_per_atom": 27.64, "magnetic_order": "none", "formation_energy_with_spin_orbit_eV_per_atom": -0.422, "band_gap_with_spin_orbit_eV": 0.0, "states_at_fermi_level_with_spin_orbit_per_eV_per_atom": 0.16, "dimensions_of_bonding": 2, "is_polar": false, "nearest_neighbours_Å": {"Pd–Te": 2.65, "Ta–Te": 2.76}, "neighbours": {"Pd": "4 Te (2 at 2.65 and 2 at 2.67 Å) and 4 Ta at 2.96 Å [PdTe₄ tetrahedron, angles 88 to 118°]", "Ta": "6 Te at 2.76 to 2.88 Å and 2 Pd at 2.96 Å [TaTe₆ octahedron, angles 79 to 110°]", "Te1": "2 Pd at 2.67 Å and 2 Ta at 2.79 Å", "Te2": "1 Pd at 2.65 Å and 2 Ta at 2.76 Å", "Te3": "3 Ta (2 at 2.85 and 1 at 2.88 Å)"}, "shortest_distances_of_other_pairs_Å": {"Pd–Pd": 3.71, "Ta–Ta": 3.71}, "lowest_mixture_of_other_formulas": [{"formula": "TaTe2", "space_group": "C2/m", "share_of_atoms": 0.5, "formation_energy_eV_per_atom": -0.428, "structure_is_from": "the Materials Project"}, {"formula": "Ta2Pd3Te8", "space_group": "Pbam", "share_of_atoms": 0.361, "formation_energy_eV_per_atom": -0.423, "structure_is_by_analogy": true}, {"formula": "Ta2Pd3Te5", "space_group": "Pnma", "share_of_atoms": 0.139, "formation_energy_eV_per_atom": -0.45, "structure_is_from": "the Materials Project"}], "energy_above_that_mixture_meV_per_atom": 5}, "structure": {"cell": {"a": 3.714, "b": 14.158, "c": 16.82}, "sites": [["Pd", "4c", 0, 0.1875, 0.25], ["Ta", "8f", 0, 0.2899, 0.6146], ["Te", "4c", 0, 0.8235, 0.25], ["Te", "8f", 0, 0.067, 0.1296], ["Te", "8f", 0, 0.3423, 0.0508]], "relaxed_in": "r²SCAN+rVV10", "before_relaxation": {"source": "a guess, made by putting other elements into another crystal's structure, and relaxing or resizing it with learned potentials", "space_group": "Cmcm", "cell": {"a": 3.724, "b": 14.603, "c": 17.025}, "sites": [["Pd", "4c", 0, 0.1902, 0.25], ["Ta", "8f", 0, 0.2881, 0.6148], ["Te", "4c", 0, 0.8213, 0.25], ["Te", "8f", 0, 0.0737, 0.1316], ["Te", "8f", 0, 0.3393, 0.0497]]}}, "notes_on_the_results": {"notes": ["The states at the Fermi level are averaged over about 0.1 eV. Its bands overlap so little that this average may be what gives it most of them, so they and the Sommerfeld coefficient are only rough.", "Through its 4 Te, Pd shares edges with 4 Ta, and corners with 2 Pd (Pd–Te–Pd 88°). Through its 6 Te, Ta shares edges with 2 Pd and 4 Ta, and a corner with 1 Ta (Ta–Te–Ta 110°).", "The strongest bonds, judged by their lengths, form layers, and the shortest contact between those is Te–Te at 3.92 Å.", "No lower state came from starting with parallel spins.", "It has no gap, as the valence and conduction bands overlap, by at least 0.13 eV.", "With spin–orbit coupling it has no gap, as the valence and conduction bands overlap by at least 0.22 eV. Without it there is none, as they overlap by at least 0.13 eV. The two overlaps come from different k-points, so a change in them needn't all be the coupling's.", "Its bands, in r²SCAN+rVV10, touch or overlap only slightly, and that functional can close a real gap."]}, "run_times": {"relaxation_and_ground_state": ["The learned potential PET-MAD, first guess at the structure, which DFT may not use (16 atoms): 9 s on 4 vCPUs (AMD EPYC).", "r²SCAN+rVV10 single point (16 atoms, 20 k-points, spin-polarised): 31 s on 4 vCPUs (Intel Xeon).", "r²SCAN+rVV10 single point, 3 runs (16 atoms, 96 k-points, light settings): from 6 s to 17 s (spin-polarised) on 16 vCPUs (AMD EPYC), summing to 37 s.", "r²SCAN+rVV10 relaxation, 2 runs (16 atoms): 22 s (96 k-points, 7 steps) and 34 s (324 k-points, 4 steps) on 16 vCPUs (AMD EPYC).", "r²SCAN+rVV10 single point with band energies, 3 runs (16 atoms, 225 k-points): from 16 s (bands at 25 k-points) to 31 s (bands at 126 k-points) on 16 vCPUs (AMD EPYC), summing to 64 s.", "r²SCAN+rVV10 single point with density of states (16 atoms, 40 k-points, 320-point k-mesh for the density of states): 17 s on 16 vCPUs (AMD EPYC).", "r²SCAN+rVV10+SOC single point with density of states (16 atoms, 40 k-points, 320-point k-mesh for the density of states): 55 s on 16 vCPUs (AMD EPYC).", "r²SCAN+rVV10+SOC single point with band energies (16 atoms, 40 k-points, bands at 10 k-points): 30 s on 16 vCPUs (AMD EPYC).", "Together these used 72 vCPU-minutes."]}}